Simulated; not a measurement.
{"material": "amorphous Y₀.₇Sc₀.₃O₁.₀₉N₀.₂₇ on Ge", "family": "amorphous insulators on silicon, germanium and other cubic channels", "design": {"channel": "Ge", "host": "Y", "guest": "Sc", "share": 0.3, "nitrogen": 0.2}, "what": "one cell of amorphous Y₀.₇Sc₀.₃O₁.₀₉N₀.₂₇", "formula": "Sc13Y31N12O48", "method": "Quenched from the melt with the learned potential PET-MAD, which also gave the vibrations, and relaxed with its cell in r²SCAN (our DFT code). The gap with vibrations is from one snapshot, so its difference from the gap at rest is noisy. A gap is at Γ. It passes over one filled level for every 20 anions, and up to as many empty ones that are spread over fewer than ten atoms. The optical permittivity is from r²SCAN in VASP.", "check_against_measurements": {"summary": "This method failed its check, against internal photoemission from one group on 12 channels and photoemission from seven groups on silicon. Between channels, a change in the insulator's conduction edge over the channel's valence edge was 0.68 eV off (root mean square), where 0.5 was allowed and predicting no change gives 0.70. A change of insulator was 0.69 eV off for electrons, against 0.64, and 0.87 for holes, against 0.92. Without silica, both were about twice as far off as predicting no change. Against internal photoemission, the conduction edges of insulators other than silica lay 0.5 eV too low on silicon, on average, and 0.5 eV too high on germanium. Barriers for holes were 0.7 eV too high on average, and Al₂O₃'s and HfO₂'s on silicon 0.9 to 2.3 eV too high. Nine of the alloy channels weren't compared, SiGe among them. The channel's gap, which the barrier for electrons subtracts, is unchecked, as are the density, the permittivity and the bonds.", "properties": {}}, "caveats": ["By our own rule, a cell is partly crystallised if its cations' strongest Bragg peak is over half a perfect crystal's. Glassy ones have 0.15 to 0.4 of it, and some lie between.", "The hybrid's gaps of these glasses can miss those of real films by about 2 eV either way. Silica's is 9.9 eV against a measured 8.9 (Afanas'ev and Stesmans, 2000)."], "quench_ps": 13.8, "partly_crystallised": false, "density_g_cm3": 4.616, "optical_permittivity_zz": 4.464, "gap_ev": {"r2scan": 2.779, "hse06": 3.525, "dielectric_dependent_pbe0": 4.057, "dielectric_dependent_pbe0_with_vibrations": 4.036}, "cations": {"Sc": {"anions_around": 5.462, "median_bond_angstrom": 2.147}, "Y": {"anions_around": 6.129, "median_bond_angstrom": 2.319}}, "largest_force_left_ev_angstrom": 0.257, "structure_from_learned_potential": {"lattice_angstrom": [[11.71, 0.0, 0.0], [0.0, 11.71, 0.0], [0.0, 0.0, 11.71]], "sites_fractional": [["Sc", 0.3516, 0.9784, 0.5209], ["O", 0.6075, 0.7712, 0.1966], ["O", 0.9889, 0.6886, 0.9331], ["Sc", 0.5304, 0.2624, 0.444], ["Y", 0.4817, 0.8317, 0.0683], ["N", 0.1408, 0.3996, 0.7085], ["O", 0.1424, 0.3428, 0.1722], ["Y", 0.1769, 0.7561, 0.5273], ["O", 0.0066, 0.1381, 0.3154], ["O", 0.6375, 0.1515, 0.3584], ["O", 0.9019, 0.0, 0.129], ["Y", 0.1933, 0.1955, 0.73], ["O", 0.1743, 0.8641, 0.8631], ["N", 0.0474, 0.1747, 0.8491], ["Y", 0.4827, 0.0733, 0.2559], ["Sc", 0.4896, 0.1188, 0.7307], ["Y", 0.1647, 0.7235, 0.0111], ["O", 0.5742, 0.9733, 0.6833], ["Sc", 0.3213, 0.8841, 0.7714], ["Y", 0.4848, 0.7101, 0.5914], ["O", 0.3327, 0.7126, 0.1079], ["Sc", 0.3187, 0.2948, 0.2131], ["Y", 0.0047, 0.7409, 0.2591], ["O", 0.9108, 0.6822, 0.7254], ["N", 0.3272, 0.0466, 0.6927], ["O", 0.3392, 0.388, 0.0598], ["O", 0.983, 0.419, 0.9427], ["Y", 0.0091, 0.3459, 0.5737], ["O", 0.8017, 0.2206, 0.1882], ["O", 0.034, 0.8701, 0.5911], ["O", 0.0058, 0.4119, 0.3824], ["O", 0.8549, 0.4777, 0.57], ["Y", 0.5888, 0.8643, 0.8235], ["Sc", 0.594, 0.8029, 0.3674], ["O", 0.4997, 0.9498, 0.4235], ["Y", 0.1742, 0.3624, 0.9719], ["N", 0.4008, 0.5493, 0.5713], ["O", 0.8609, 0.2754, 0.6946], ["Y", 0.9815, 0.0335, 0.9551], ["Sc", 0.7674, 0.6263, 0.6391], ["O", 0.6932, 0.7241, 0.7663], ["Sc", 0.8255, 0.7423, 0.8788], ["Y", 0.6768, 0.1539, 0.0211], ["Y", 0.0442, 0.5495, 0.7936], ["Y", 0.5816, 0.5762, 0.8475], ["O", 0.1981, 0.5459, 0.9134], ["Y", 0.913, 0.0882, 0.6862], ["N", 0.5744, 0.2021, 0.602], ["O", 0.7299, 0.912, 0.34], ["Y", 0.8539, 0.8386, 0.4788], ["Y", 0.4127, 0.546, 0.1053], ["Sc", 0.6726, 0.6316, 0.1168], ["Y", 0.3048, 0.5168, 0.7327], ["O", 0.9185, 0.9145, 0.8187], ["O", 0.2945, 0.2275, 0.8973], ["O", 0.075, 0.5913, 0.1527], ["O", 0.4461, 0.4467, 0.8556], ["N", 0.394, 0.2195, 0.3473], ["N", 0.6428, 0.4051, 0.4209], ["O", 0.3359, 0.8266, 0.6037], ["O", 0.1542, 0.6739, 0.7008], ["O", 0.9631, 0.911, 0.3388], ["N", 0.1274, 0.8427, 0.1575], ["O", 0.1705, 0.679, 0.3589], ["N", 0.222, 0.9302, 0.4197], ["O", 0.7089, 0.8442, 0.9673], ["O", 0.3746, 0.9449, 0.1656], ["Y", 0.6458, 0.0382, 0.5223], ["O", 0.7567, 0.5922, 0.9609], ["Y", 0.1548, 0.5049, 0.2959], ["Y", 0.2837, 0.8153, 0.2716], ["Y", 0.6729, 0.355, 0.2277], ["O", 0.5748, 0.525, 0.2073], ["Y", 0.9177, 0.5524, 0.0591], ["Y", 0.821, 0.0779, 0.3181], ["O", 0.4462, 0.714, 0.3814], ["O", 0.4238, 0.926, 0.9127], ["O", 0.3371, 0.4729, 0.2745], ["O", 0.8343, 0.457, 0.2088], ["O", 0.5958, 0.3165, 0.0616], ["O", 0.1295, 0.0823, 0.0719], ["O", 0.8374, 0.7042, 0.161], ["Sc", 0.0388, 0.8106, 0.7529], ["Y", 0.7047, 0.3545, 0.6126], ["O", 0.617, 0.0115, 0.1256], ["N", 0.6842, 0.7162, 0.5014], ["Y", 0.0637, 0.0282, 0.4674], ["N", 0.8374, 0.0343, 0.5207], ["Y", 0.9714, 0.2987, 0.232], ["O", 0.3976, 0.1754, 0.1091], ["Y", 0.8307, 0.5262, 0.3943], ["Sc", 0.9179, 0.2799, 0.8589], ["Y", 0.4756, 0.5275, 0.3934], ["Sc", 0.0627, 0.9963, 0.2035], ["N", 0.0605, 0.1652, 0.5938], ["O", 0.8283, 0.1474, 0.9179], ["O", 0.9306, 0.6766, 0.4206], ["O", 0.543, 0.1634, 0.8867], ["Sc", 0.4503, 0.2982, 0.9576], ["O", 0.459, 0.7272, 0.7804], ["O", 0.6624, 0.5061, 0.699], ["Y", 0.301, 0.0596, 0.0081], ["Y", 0.758, 0.8817, 0.1456], ["O", 0.5373, 0.6534, 0.0126]]}, "structure_after_r2scan": {"lattice_angstrom": [[11.518, 0.644, -0.262], [0.644, 11.73, 0.313], [-0.262, 0.313, 11.437]], "sites_fractional": [["Sc", 0.3479, 0.9931, 0.4944], ["O", 0.6128, 0.7686, 0.1979], ["O", 0.989, 0.6737, 0.9118], ["Sc", 0.4842, 0.2704, 0.4376], ["Y", 0.4773, 0.8082, 0.0465], ["N", 0.1033, 0.3661, 0.7076], ["O", 0.0785, 0.4087, 0.1496], ["Y", 0.1879, 0.7095, 0.5223], ["O", 0.9901, 0.1409, 0.3632], ["O", 0.6264, 0.1799, 0.349], ["O", 0.904, 0.8605, 0.038], ["Y", 0.2062, 0.183, 0.7413], ["O", 0.1542, 0.8559, 0.8472], ["N", 0.1338, 0.1587, 0.9207], ["Y", 0.5192, 0.0594, 0.2394], ["Sc", 0.4871, 0.1617, 0.7353], ["Y", 0.1745, 0.6903, 0.9732], ["O", 0.6461, 0.0288, 0.7079], ["Sc", 0.309, 0.891, 0.7644], ["Y", 0.4634, 0.7111, 0.5969], ["O", 0.3331, 0.6984, 0.0897], ["Sc", 0.3054, 0.2468, 0.2364], ["Y", 0.0119, 0.7795, 0.2036], ["O", 0.9101, 0.6793, 0.6919], ["N", 0.354, 0.0484, 0.679], ["O", 0.3282, 0.3658, 0.0836], ["O", 0.9712, 0.4035, 0.9242], ["Y", 0.9757, 0.325, 0.5728], ["O", 0.8178, 0.2371, 0.1851], ["O", 0.0365, 0.8442, 0.5689], ["O", 0.0125, 0.4104, 0.3897], ["O", 0.8381, 0.4827, 0.561], ["Y", 0.5745, 0.9011, 0.8081], ["Sc", 0.5995, 0.7972, 0.3735], ["O", 0.5117, 0.9066, 0.4951], ["Y", 0.1624, 0.3449, 0.9921], ["N", 0.3559, 0.5734, 0.5768], ["O", 0.8303, 0.2806, 0.7009], ["Y", 0.0164, 0.9768, 0.9457], ["Sc", 0.7614, 0.6387, 0.6258], ["O", 0.6925, 0.7521, 0.7602], ["Sc", 0.825, 0.7707, 0.8934], ["Y", 0.723, 0.1915, 0.0159], ["Y", 0.0256, 0.5305, 0.7769], ["Y", 0.601, 0.6046, 0.8501], ["O", 0.1961, 0.515, 0.9082], ["Y", 0.8297, 0.0818, 0.7113], ["N", 0.5563, 0.2296, 0.5972], ["O", 0.688, 0.9376, 0.3404], ["Y", 0.8726, 0.8381, 0.4557], ["Y", 0.428, 0.5192, 0.0678], ["Sc", 0.6845, 0.6159, 0.1408], ["Y", 0.3081, 0.4796, 0.7455], ["O", 0.9044, 0.9058, 0.8011], ["O", 0.3565, 0.2817, 0.8099], ["O", 0.0947, 0.6266, 0.1329], ["O", 0.4565, 0.4821, 0.88], ["N", 0.392, 0.135, 0.3704], ["N", 0.5872, 0.4057, 0.4267], ["O", 0.303, 0.8315, 0.6007], ["O", 0.1508, 0.6464, 0.7075], ["O", 0.9233, 0.9303, 0.285], ["N", 0.1404, 0.9137, 0.1231], ["O", 0.2432, 0.6498, 0.3418], ["N", 0.2031, 0.9387, 0.3877], ["O", 0.6632, 0.8528, 0.9731], ["O", 0.4113, 0.9253, 0.1802], ["Y", 0.6289, 0.0443, 0.5165], ["O", 0.7693, 0.6092, 0.9681], ["Y", 0.1489, 0.5092, 0.297], ["Y", 0.2979, 0.8092, 0.2628], ["Y", 0.6612, 0.3622, 0.2515], ["O", 0.5516, 0.5274, 0.2165], ["Y", 0.9379, 0.5444, 0.0576], ["Y", 0.8042, 0.0897, 0.3145], ["O", 0.4553, 0.7194, 0.3938], ["O", 0.3911, 0.9446, 0.9201], ["O", 0.3208, 0.3929, 0.3334], ["O", 0.8089, 0.4716, 0.2168], ["O", 0.5868, 0.3316, 0.0714], ["O", 0.1597, 0.1747, 0.19], ["O", 0.8448, 0.6888, 0.1928], ["Sc", 0.028, 0.7888, 0.7329], ["Y", 0.6678, 0.3841, 0.6029], ["O", 0.6888, 0.0592, 0.1379], ["N", 0.7419, 0.7098, 0.4617], ["Y", 0.0381, 0.0273, 0.5233], ["N", 0.8313, 0.0242, 0.5201], ["Y", 0.9808, 0.2954, 0.2465], ["O", 0.4028, 0.1567, 0.104], ["Y", 0.8649, 0.5658, 0.3789], ["Sc", 0.9703, 0.2522, 0.8343], ["Y", 0.4298, 0.5375, 0.3886], ["Sc", 0.0985, 0.025, 0.2613], ["N", 0.0275, 0.1393, 0.6678], ["O", 0.8759, 0.1309, 0.9082], ["O", 0.0075, 0.6764, 0.3875], ["O", 0.5727, 0.1723, 0.896], ["Sc", 0.4533, 0.2786, 0.9736], ["O", 0.4554, 0.7613, 0.791], ["O", 0.6184, 0.557, 0.6672], ["Y", 0.2746, 0.0407, 0.0442], ["Y", 0.7507, 0.877, 0.1459], ["O", 0.5518, 0.6383, 0.0197]]}, "run_times": ["r²SCAN and HSE06 on the channel's crystal in our DFT code (8 atoms): 44 s on 16 vCPUs (Intel Xeon).", "melt, quench and vibrations of the glass with PET-MAD, 6 runs (104 atoms): 2,181 to 2,234 s each on 4 vCPUs (AMD EPYC).", "r²SCAN relaxation of the glass in our DFT code, 6 runs (104 atoms): 133 to 477 s each on 16 vCPUs (AMD EPYC, Intel Xeon).", "levels of the glass in our DFT code, once with HSE06 and twice with dielectric-dependent PBE0, 6 runs (104 atoms): 210 to 479 s each on 16 vCPUs (AMD EPYC, Intel Xeon).", "melt and quench of the insulator on the channel with PET-MAD, 10 runs (228 atoms): 838 to 1,680 s each on 16 vCPUs (AMD EPYC).", "r²SCAN relaxation of the stack in our DFT code, 10 runs (228 atoms): 310 to 1,048 s each on 16 vCPUs (AMD EPYC, Intel Xeon)."]}